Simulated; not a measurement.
{"material": "amorphous SiO₂/largely crystalline HfO₂ with an oxide layer of 75% P and 25% Ga", "family": "dipole layers between amorphous silica and largely crystalline hafnia", "design": {"dopant": "P", "codopant": "Ga", "share": 25}, "added_cations_1e14_per_cm2": {"Ga": 1.81, "P": 5.44}, "method": "Learned potentials made this structure. NEP89 quenched the two films, and PET-MAD relaxed them, and then, with every mass set to 25 u, melted the middle of the stack at 5000 K, held it at 3200 K for 4.5 ps, cooled it to 1400 K in 9 ps and then to 100 K, and relaxed it. r²SCAN at 500 eV (PAW, Γ point, dipole correction) then relaxed it for up to 12 steps, towards 0.12 eV/Å. Atoms tagged 0 stayed where the potentials put them, and those tagged 2 moved as one body. The undoped stacks' and crystalline oxides' values were calculated beforehand in the DFT code, with the same PAW files. A threshold shift is the vacuum step of a blank, which is the same stack with a layer of HfO₂, less this stack's. In trials with P alone, no chain of bonds joined the silica to the hafnia in 3 of 16 cells. The shift of such a cell is that of two separate faces with the oxide between them, and not of a bonded gate stack.", "check_against_measurements": "This method missed its check: for six elements, differences between mean shifts were 0.32 V off, where 0.25 was allowed and predicting no change gives 0.44. That supports a large change's direction, and not its size. The other quantities are unchecked. No measured shift was compared for Ga. No measured shift was compared for P.", "limits": "There is no silicon channel, gate metal or fixed charge, and the layer was put at the interface by hand. The potentials have no explicit long-range electrostatics. PET-MAD's energies favour large dipoles more than r²SCAN's do, so it probably exaggerates differences between layers. The slab's free faces can set its gap. The melt's height is fixed by an assumed volume for each oxide, which the added thickness mostly repeats.", "note": "This is one small glass. Its step scatters from glass to glass by 0.6 to 1.2 V, depending on the layer, so only the mean of many is a prediction. A state's shares are as the DFT code divides it among the atoms, and another division would give other shares.", "zero_of_the_shifts": "The blank only adds HfO₂ to HfO₂, which should shift nothing, yet its vacuum step lies 0.26 ± 0.05 V from that of the stack with no layer, for an unknown cause. So the zero of these shifts is unsure by about that much, and those from the blank were mostly more negative than the measured ones.", "threshold_shift_of_all_cells_V": {"mean": -0.287, "standard_error": 0.1, "cells": 124, "mean_from_the_stack_with_no_layer": -0.021}, "r2SCAN": {"vacuum_step_hafnia_less_silica_eV": -3.175, "slab_gap_eV": 2.692, "highest_filled_state_shares": {"O": 0.95, "Si": 0.03, "Hf": 0.0, "Ga": 0.02, "P": 0.0}, "lowest_empty_state_shares": {"O": 0.39, "Si": 0.0, "Hf": 0.6, "Ga": 0.0, "P": 0.01}, "threshold_shift_V": 2.2, "largest_force_left_eV_per_angstrom": 0.074, "dopants": {"Ga": {"effective_coordination_number": 4.48, "oxygen_bond_angstrom": 1.876, "share_of_its_oxygens_on_Si": 0.56, "share_of_its_oxygens_on_Hf": 0.44}, "P": {"effective_coordination_number": 3.97, "oxygen_bond_angstrom": 1.539, "share_of_its_oxygens_on_Si": 0.17, "share_of_its_oxygens_on_Hf": 0.79}}, "Si_O_Si_bridges": 43, "oxygens_on_one_Si": 10, "O_O_bonds": 0}, "structure_from_the_learned_potentials": {"cell_angstrom": [10.5, 10.5, 30.0], "elements": "O O O O O O Si O Si Si Si O O O O O Si Si Si O O O O O O Si Si Si O O O Si O O O O Si O O O O Si O O O O Si Si O O Si Si O O Si O O O O O Si Si Si Si O O O Si O O O Si O O Hf O O Hf O Hf O O O Hf O Hf O O O O Hf O Hf Hf Hf Hf O O O O O O Hf O O O Hf O Hf O O O O Hf O O Hf Hf O O O Hf O O Hf O Hf O O O Hf Hf O O O Hf Hf O O O O Hf O O O O O O O O O O O O Ga O O O P O P Ga O P P P P O O O", "tags": "10111001101101000101001001100010000101111001000010001111001111100101010121112212222122111221211121121122211112112222121221122112211122122111222111111111111111111111111111", "positions_angstrom": [[7.697, 2.28, 10.103], [5.072, 6.774, 6.468], [6.458, 5.33, 9.344], [7.813, 4.54, 11.418], [0.938, 8.232, 11.916], [7.881, 7.636, 6.131], [1.552, 8.604, 6.473], [6.398, 8.972, 10.923], [4.806, 5.671, 9.491], [4.148, 9.952, 6.306], [9.274, 0.863, 13.131], [4.484, 7.18, 9.92], [2.979, 3.093, 6.375], [3.863, 1.454, 12.799], [3.766, 5.393, 8.198], [9.77, 1.144, 8.562], [4.413, 2.364, 6.607], [4.034, 5.401, 12.16], [8.202, 1.289, 8.966], [4.284, 4.694, 10.706], [1.189, 4.68, 7.957], [5.832, 3.13, 6.299], [1.825, 0.238, 11.998], [2.469, 7.542, 7.338], [9.342, 5.638, 5.41], [1.192, 6.664, 11.575], [3.445, 0.218, 11.834], [9.357, 4.074, 5.856], [6.7, 7.83, 8.322], [0.802, 9.751, 7.337], [1.103, 6.408, 9.984], [0.252, 5.694, 8.818], [4.373, 0.968, 5.758], [9.897, 6.681, 7.818], [2.63, 5.498, 5.875], [8.15, 7.21, 10.239], [3.447, 0.871, 8.76], [8.243, 1.959, 12.604], [0.644, 9.766, 9.843], [5.971, 2.847, 12.183], [0.089, 5.88, 12.476], [7.42, 2.819, 6.578], [1.883, 1.278, 8.576], [5.16, 2.432, 14.767], [0.444, 3.66, 5.768], [4.423, 2.023, 8.195], [1.805, 4.212, 6.5], [0.62, 0.262, 8.576], [8.748, 10.234, 14.255], [3.784, 10.035, 7.898], [9.432, 7.019, 6.277], [6.34, 7.835, 6.745], [3.944, 4.146, 13.238], [9.424, 5.02, 9.562], [7.31, 8.595, 9.671], [2.588, 6.148, 12.165], [8.34, 2.939, 5.17], [7.462, 1.465, 7.512], [4.611, 5.009, 18.732], [3.806, 0.611, 10.302], [4.737, 2.723, 13.193], [7.949, 5.572, 10.082], [4.388, 2.327, 16.157], [3.541, 6.37, 6.923], [8.438, 3.956, 7.254], [7.924, 10.109, 9.283], [2.795, 9.296, 5.6], [7.449, 2.966, 11.567], [5.598, 9.187, 6.18], [9.83, 10.423, 11.981], [0.24, 7.899, 5.734], [0.708, 9.746, 11.436], [7.778, 3.15, 22.811], [3.822, 4.655, 21.101], [3.052, 6.608, 20.14], [6.502, 5.521, 17.028], [7.778, 10.151, 22.812], [3.94, 1.396, 23.309], [3.108, 10.403, 18.768], [1.274, 6.645, 24.404], [7.822, 1.398, 24.769], [10.306, 6.647, 23.01], [10.306, 3.147, 23.012], [8.322, 3.142, 20.546], [2.569, 4.896, 24.78], [1.275, 3.145, 24.404], [9.023, 7.582, 14.041], [4.227, 7.787, 18.765], [1.237, 1.455, 21.061], [7.822, 4.897, 24.767], [6.529, 3.144, 24.398], [6.699, 8.023, 18.346], [9.192, 4.896, 23.296], [2.011, 3.22, 20.845], [5.046, 3.243, 20.073], [10.288, 5.931, 14.361], [0.128, 1.396, 24.824], [1.204, 4.491, 17.363], [8.206, 8.666, 16.084], [5.382, 1.395, 24.83], [6.633, 1.881, 20.116], [4.123, 5.383, 16.265], [1.275, 10.144, 24.404], [0.128, 4.897, 24.826], [2.528, 6.649, 22.823], [6.695, 4.428, 20.351], [0.14, 5.401, 18.784], [9.053, 4.965, 21.22], [7.567, 10.325, 20.717], [10.304, 10.145, 23.013], [0.157, 8.925, 15.267], [3.863, 1.698, 21.109], [5.053, 10.145, 23.017], [6.529, 6.644, 24.398], [2.569, 1.399, 24.781], [5.382, 8.394, 24.829], [1.262, 7.878, 16.724], [9.192, 1.396, 23.297], [8.738, 10.034, 19.152], [2.527, 3.15, 22.821], [7.779, 6.649, 22.811], [7.718, 6.479, 20.755], [1.61, 6.419, 15.299], [2.57, 8.398, 24.778], [3.941, 8.395, 23.307], [3.166, 8.373, 21.088], [7.972, 6.972, 17.204], [5.382, 4.895, 24.829], [7.821, 8.397, 24.766], [2.729, 2.852, 19.032], [2.409, 10.396, 20.709], [1.164, 2.43, 17.715], [0.128, 8.394, 24.826], [5.053, 3.145, 23.017], [1.69, 6.913, 18.52], [6.529, 10.144, 24.399], [9.192, 8.395, 23.296], [8.339, 8.381, 21.126], [8.774, 6.361, 18.972], [8.898, 1.334, 21.216], [5.053, 6.644, 23.015], [3.94, 4.895, 23.308], [2.527, 10.152, 22.822], [1.396, 5.21, 20.361], [0.138, 0.94, 18.61], [5.304, 3.272, 17.227], [2.902, 2.954, 16.186], [1.862, 0.745, 16.756], [5.747, 9.559, 20.004], [0.009, 9.016, 17.832], [10.385, 1.878, 13.848], [5.774, 7.08, 20.473], [9.861, 6.462, 16.637], [1.072, 4.023, 14.551], [4.991, 8.009, 11.494], [2.947, 9.059, 16.633], [9.214, 4.144, 14.529], [5.13, 6.499, 12.566], [5.122, 4.878, 17.294], [0.61, 9.533, 20.15], [10.262, 10.013, 18.957], [2.359, 4.753, 15.873], [3.977, 9.295, 12.284], [5.561, 8.166, 19.374], [10.332, 3.108, 14.796], [9.172, 8.859, 14.894], [3.056, 10.461, 17.242], [10.262, 2.545, 16.196], [4.338, 0.77, 16.747], [9.984, 3.485, 19.184]]}, "structure_after_r2SCAN": {"cell_angstrom": [10.5, 10.5, 30.0], "elements": "O O O O O O Si O Si Si Si O O O O O Si Si Si O O O O O O Si Si Si O O O Si O O O O Si O O O O Si O O O O Si Si O O Si Si O O Si O O O O O Si Si Si Si O O O Si O O O Si O O Hf O O Hf O Hf O O O Hf O Hf O O O O Hf O Hf Hf Hf Hf O O O O O O Hf O O O Hf O Hf O O O O Hf O O Hf Hf O O O Hf O O Hf O Hf O O O Hf Hf O O O Hf Hf O O O O Hf O O O O O O O O O O O O Ga O O O P O P Ga O P P P P O O O", "tags": "10111001101101000101001001100010000101111001000010001111001111100101010121112212222122111221211121121122211112112222121221122112211122122111222111111111111111111111111111", "positions_angstrom": [[7.685, 2.309, 10.077], [5.072, 6.774, 6.468], [6.452, 5.344, 9.339], [7.809, 4.585, 11.404], [0.939, 8.298, 11.938], [7.881, 7.636, 6.131], [1.552, 8.604, 6.473], [6.407, 8.97, 10.929], [4.804, 5.691, 9.479], [4.148, 9.952, 6.306], [9.227, 0.974, 13.101], [4.479, 7.199, 9.916], [2.979, 3.093, 6.375], [3.907, 1.462, 12.821], [3.766, 5.393, 8.198], [9.77, 1.144, 8.562], [4.413, 2.364, 6.607], [3.973, 5.437, 12.138], [8.202, 1.289, 8.966], [4.255, 4.733, 10.697], [1.189, 4.68, 7.957], [5.832, 3.13, 6.299], [1.844, 0.293, 12.02], [2.469, 7.542, 7.338], [9.342, 5.638, 5.41], [1.155, 6.736, 11.546], [3.461, 0.245, 11.84], [9.357, 4.074, 5.856], [6.7, 7.83, 8.322], [0.802, 9.751, 7.337], [1.084, 6.463, 9.964], [0.252, 5.694, 8.818], [4.373, 0.968, 5.758], [9.897, 6.681, 7.818], [2.63, 5.498, 5.875], [8.161, 7.225, 10.224], [3.447, 0.871, 8.76], [8.17, 2.028, 12.576], [0.644, 9.795, 9.865], [5.921, 2.935, 12.118], [-0.01, 6.003, 12.426], [7.42, 2.819, 6.578], [1.883, 1.278, 8.576], [5.178, 2.588, 14.737], [0.444, 3.66, 5.768], [4.423, 2.023, 8.195], [1.805, 4.212, 6.5], [0.62, 0.262, 8.576], [8.62, 10.379, 14.21], [3.784, 10.035, 7.898], [9.432, 7.019, 6.277], [6.34, 7.835, 6.745], [3.861, 4.174, 13.206], [9.429, 5.023, 9.564], [7.311, 8.602, 9.666], [2.514, 6.156, 12.162], [8.34, 2.939, 5.17], [7.462, 1.465, 7.512], [4.496, 5.31, 18.615], [3.809, 0.629, 10.307], [4.716, 2.79, 13.154], [7.951, 5.594, 10.06], [4.349, 2.54, 16.092], [3.541, 6.37, 6.923], [8.438, 3.956, 7.254], [7.924, 10.121, 9.302], [2.795, 9.296, 5.6], [7.407, 3.024, 11.514], [5.598, 9.187, 6.18], [9.853, 10.508, 12.016], [0.24, 7.899, 5.734], [0.718, 9.815, 11.454], [7.622, 3.473, 22.724], [3.716, 4.956, 21.006], [2.978, 6.903, 20.03], [6.423, 5.734, 16.941], [7.621, 10.474, 22.725], [3.783, 1.72, 23.221], [2.988, 10.664, 18.687], [1.118, 6.969, 24.316], [7.665, 1.722, 24.681], [10.15, 6.971, 22.922], [10.149, 3.47, 22.924], [8.194, 3.465, 20.434], [2.412, 5.219, 24.692], [1.118, 3.469, 24.317], [8.855, 7.724, 14.034], [4.155, 8.09, 18.659], [1.123, 1.769, 20.962], [7.665, 5.221, 24.679], [6.372, 3.468, 24.311], [6.664, 8.178, 18.39], [9.035, 5.22, 23.209], [1.9, 3.531, 20.744], [4.917, 3.531, 19.949], [10.159, 6.09, 14.284], [-0.028, 1.719, 24.737], [1.179, 4.729, 17.256], [8.126, 8.867, 16.083], [5.226, 1.718, 24.742], [6.513, 2.191, 20.001], [4.054, 5.593, 16.132], [1.118, 10.468, 24.317], [-0.029, 5.22, 24.738], [2.372, 6.973, 22.735], [6.564, 4.744, 20.226], [0.088, 5.682, 18.634], [8.882, 5.278, 21.155], [7.486, 10.633, 20.6], [10.148, 10.469, 22.926], [0.045, 9.078, 15.163], [3.736, 2.012, 21.036], [4.896, 10.469, 22.929], [6.372, 6.968, 24.31], [2.412, 1.722, 24.694], [5.225, 8.718, 24.742], [1.22, 8.128, 16.598], [9.035, 1.72, 23.209], [8.666, 10.316, 19.04], [2.37, 3.474, 22.734], [7.623, 6.973, 22.724], [7.586, 6.796, 20.643], [1.492, 6.616, 15.204], [2.413, 8.722, 24.691], [3.784, 8.719, 23.22], [3.063, 8.679, 20.991], [7.896, 7.163, 17.152], [5.225, 5.219, 24.742], [7.664, 8.721, 24.679], [2.68, 3.132, 18.955], [2.28, 10.699, 20.622], [1.138, 2.682, 17.604], [-0.029, 8.718, 24.739], [4.896, 3.469, 22.929], [1.634, 7.19, 18.396], [6.372, 10.468, 24.311], [9.036, 8.719, 23.209], [8.225, 8.696, 21.045], [8.722, 6.628, 18.919], [8.765, 1.66, 21.124], [4.896, 6.968, 22.928], [3.783, 5.219, 23.221], [2.37, 10.475, 22.735], [1.324, 5.52, 20.248], [0.076, 1.226, 18.522], [5.216, 3.512, 17.189], [2.861, 3.168, 16.088], [1.789, 0.986, 16.647], [5.668, 9.856, 19.885], [-0.015, 9.308, 17.72], [10.296, 2.02, 13.84], [5.595, 7.386, 20.468], [9.78, 6.638, 16.615], [0.961, 4.193, 14.483], [4.986, 8.027, 11.486], [2.89, 9.306, 16.543], [9.1, 4.296, 14.46], [5.062, 6.525, 12.58], [5.03, 5.123, 17.192], [0.504, 9.819, 20.066], [10.194, 10.294, 18.842], [2.295, 4.959, 15.718], [3.977, 9.315, 12.283], [5.465, 8.44, 19.324], [10.226, 3.278, 14.745], [9.046, 9.018, 14.851], [2.975, 10.706, 17.16], [10.166, 2.765, 16.165], [4.275, 0.998, 16.709], [9.919, 3.806, 19.135]]}, "run_times": ["melt and quench of 2 cells with the learned potential PET-MAD, 64 runs (170 atoms): 2,056 to 5,456 s each on 4 vCPUs (AMD EPYC, Intel Xeon).", "r²SCAN relaxation, 127 runs (170 atoms): 117 to 1,226 s each on 16 vCPUs (AMD EPYC, Intel Xeon).", "HSE06 single point, 4 runs (170 atoms): 515 to 1,251 s each on 16 vCPUs (AMD EPYC, Intel Xeon)."]}